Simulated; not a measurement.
{"formula": "SrCe2O4", "space_group": "Pnma", "property": "relaxed structure and formation energy", "method": {"name": "r²SCAN+U (U = 1 eV on Ce)", "program": "dft", "known_error": "On oxides and halides of Ce and uranium in our tests, it missed measured formation enthalpies by 0.04 eV per atom on average."}, "notes": ["The hull is built from a list of measured and predicted phases of these elements, in the same method. Most of those were relaxed by a learned potential and then loosely by DFT, which in a few left the potential's cell as it was.", "The energies of the metals with a U, and of O₂, F₂ and Cl₂, each have a shift that is fitted to measured formation enthalpies.", "A label such as Ce1 counts that element's sites, in the structure's order.", "The formation energy is relative to fcc Sr (ferromagnetic in r²SCAN, unlike the real metal; the moments lower that metal by about 8 meV per Sr atom), Ce's fitted energy and O₂'s fitted energy.", "Our list of phases has no other structure of this formula, so none was compared.", "The relaxed crystal is itself among the listed phases, one from the Materials Project.", "The electrons with a U may settle in several states, and this is the lowest that a search found in this cell. The moment on Ce is the spin alone, without the orbital moment, which opposes the spin and is usually larger.", "In our tests on UO₂, CeO₂ and CeF₃, the gap in r²SCAN+U was about 1 to 3 eV too narrow (against the measured gaps in Chen and Kaltsoyannis, J. Phys. Chem. C 126, 11426, 2022; Lukens et al., Chemical Science, 2023; and Itoh et al., Journal of Luminescence, 2009).", "r²SCAN+U can choose the wrong magnetic order, or give one to a crystal that really has none."], "caution": "Some of these results are doubtful; see the notes after them.", "structure": {"cell": {"a": 10.275, "b": 3.599, "c": 12.342}, "sites": [["Sr", "4c", 0.2473, 0.25, 0.1462], ["Ce", "4c", 0.4089, 0.25, 0.3891], ["Ce", "4c", 0.4299, 0.25, 0.8844], ["O", "4c", -0.0048, 0.25, 0.2867], ["O", "4c", 0.1398, 0.25, 0.5137], ["O", "4c", 0.2217, 0.25, 0.8088], ["O", "4c", 0.4324, 0.25, 0.5832]], "relaxed_in": "r²SCAN+U (U = 1 eV on Ce)", "before_relaxation": {"source": "a calculated one from the Materials Project", "space_group": "Pnma", "cell": {"a": 10.219, "b": 3.581, "c": 12.309}, "sites": [["Sr", "4c", 0.2487, 0.25, 0.146], ["Ce", "4c", 0.4086, 0.25, 0.3924], ["Ce", "4c", 0.4259, 0.25, 0.8852], ["O", "4c", 0.001, 0.25, 0.2862], ["O", "4c", 0.1351, 0.25, 0.5138], ["O", "4c", 0.2213, 0.25, 0.8069], ["O", "4c", 0.4331, 0.25, 0.5831]]}}, "values": {"formation_energy_eV_per_atom": -3.561, "energy_above_hull_meV_per_atom": 21, "band_gap_eV": 0.73, "gap_is_direct": false, "least_direct_gap_eV": 0.84, "density_g_per_cm3": 6.28, "volume_Å3_per_atom": 16.3, "magnetic_order": "ferromagnetic", "kind_of_order_is_decided_in_this_method": false, "net_moment_μB_per_formula_unit": 2.0, "dimensions_of_bonding": 3, "is_polar": false, "nearest_neighbours_Å": {"Ce–O": 2.3, "Sr–O": 2.68}, "neighbours": {"Sr": "8 O (7 at 2.68 to 2.71 and 1 at 3.12 Å)", "Ce1": "7 O (6 at 2.34 to 2.45 and 1 at 3.16 Å)", "Ce2": "6 O at 2.30 to 2.51 Å [CeO₆ octahedron, angles 82 to 103°]", "O1": "3 Ce (2 at 2.30 and 1 at 2.34 Å) and 2 Sr at 2.68 and 3.12 Å", "O2": "4 Ce (1 at 2.50, 2 at 2.51 and 1 at 3.16 Å) and 2 Sr at 2.69 Å", "O3 and O4": "3 Ce at 2.33 to 2.45 Å and 2 Sr at 2.69 to 2.71 Å"}, "shortest_distances_of_other_pairs_Å": {"Sr–Ce": 3.43, "Sr–Sr": 3.6, "Ce–Ce": 3.6}, "lowest_mixture_of_other_formulas": [{"formula": "Ce2O3", "space_group": "Ia-3", "share_of_atoms": 0.714, "formation_energy_eV_per_atom": -3.795, "structure_is_from": "the Materials Project"}, {"formula": "SrO", "space_group": "Fm-3m", "share_of_atoms": 0.286, "formation_energy_eV_per_atom": -3.05, "structure_is_from": "the Materials Project"}], "energy_above_that_mixture_meV_per_atom": 21}, "notes_on_the_results": {"notes": ["DFT reaches this structure both by itself and after a learned potential has taken the relaxation's first steps. No distortion of lower symmetry was looked for, except any that an order of spins or orbitals brings, so the crystal may be unstable against one.", "Another state ties with parallel spins, which are shown by convention.", "The lowest orders that were compared lie within 1 meV per magnetic atom of each other, so in this method the crystal would order only below about 10 K, if at all, unless other pairs of spins couple more strongly.", "Through its 8 O, Sr shares faces with 2 Sr and 2 Ce, edges with 7 Ce, and corners with 2 Sr and 6 Ce. Through its 7 O, Ce1 shares faces with 2 Sr, edges with 2 Sr and 6 Ce, and corners with 4 Sr and 3 Ce. Through its 6 O, Ce2 shares edges with 5 Sr and 6 Ce, and corners with 2 Sr and 3 Ce (Ce–O–Ce 128 to 179°).", "The magnetic order is undecided, since the lowest states are too close to rank with confidence.", "The gap depends on the order: in r²SCAN+U and on the same k-points, another state, with opposed spins and no net moment, has a gap that is 0.13 eV wider.", "Occupations of the f shells' natural orbitals, out of 1 for each spin, with U = 1 eV on Ce: Ce1, majority 0.98, 0.04, 0.03 × 2, 0.01 × 3 and minority 0.03, 0.02 × 2, 0.01 × 3, 0.00; Ce2, majority 0.97, 0.04 × 2, 0.03, 0.01 × 3 and minority 0.03 × 2, 0.02, 0.01 × 3, 0.00.", "The band gap is indirect, from a point near k = (0.5, 0.41, 0.5) to Γ. Both edges of the gap belong to the majority spin. The least direct gap within one spin lies at Γ. Here k is in the reciprocal axes of the conventional cell."]}, "run_times": {"relaxation_and_ground_state": ["The learned potential PET-MAD, first guess at the structure, which DFT may not use (28 atoms): 15 s on 4 vCPUs (AMD EPYC).", "r²SCAN+U single point, 7 runs (28 atoms): from 66 s (12 k-points, spin-polarised, light settings) to 3.1 min (24 k-points, spin-polarised) on 4 vCPUs, summing to 18 min.", "r²SCAN+U single point, 62 runs (spin-polarised): from 31 s to 7.4 min (both of those: 28 atoms, 48 k-points, light settings) on 16 vCPUs, summing to 2.2 h.", "r²SCAN+U search for the lowest filling of the orbitals, 3 runs (28 atoms, 6 k-points, spin-polarised, light settings): 35 s to 2.5 min each on 4 vCPUs, summing to 5.4 min.", "r²SCAN+U relaxation, 2 runs (28 atoms, spin-polarised): 2.1 min (24 k-points, 7 steps) and 13 min (48 k-points, 11 steps) on 16 vCPUs.", "r²SCAN+U single point with band energies, 2 runs (28 atoms, 96 k-points, spin-polarised): 3.4 min (bands at 14 k-points) and 4.0 min (bands at 88 k-points) on 16 vCPUs (Intel Xeon).", "Together these used 42 vCPU-hours."]}}